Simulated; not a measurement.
{"formula": "NbVNi14", "space_group": "P4/mmm", "property": "orbital make-up of the electronic states", "method": {"name": "r²SCAN, with Löwdin's projections of the states", "program": "our DFT code", "known_error": "In our tests on 61 crystals, our DFT code and VASP agreed within 0.05 eV on a centre and 1 point on a share nine times in ten, but another choice of orbitals often changes a share by 10 to 60% of itself, and typically moves a centre by 0.1 eV, or by 0.3 for an early metal's d and 0.7 for a metal's p."}, "notes": ["Our DFT code projects the states on free atoms' orbitals, made orthogonal by Löwdin's method, and our own script averages over energy, so counts and shares are approximate.", "A shell's centre is the mean energy of the middle 80% of its filled states, over all its element's atoms, and its marks are the means around their 10% and 90% points. Its count includes its share of the bonds, so a formally empty shell has one too.", "Energies are from the Fermi level, and states are counted down to −12 eV, or −17 for Nb 4d and V 3d. A shell may have gaps between its marks, so its centre is a mean and needn't be a level. Weight in a distant band can pull a mark far out, and the centre too.", "Densities of states are of both spins, and are converged to about 5%, except beside narrow peaks and in dips. Those at the Fermi level are averaged over about 0.1 eV, so beside a steep edge they take in its tail.", "The rest of the states lies in shells that aren't named, such as most elements' outer s, or in no orbital, as between the atoms. Most metals' empty p shells aren't projected on, so their neighbours' counts and shares take in part of that weight.", "The remaining notes are on the crystal's structure and ground state.", "r²SCAN can give a metal moments that are too large, or that the real one lacks, and can choose the wrong order."], "values": {"filled_shells": {"Nb 4d": {"electrons_per_atom": 4.4, "centre_eV": -3.69, "lower_mark_eV": -5.4, "upper_mark_eV": -1.2}, "V 3d": {"electrons_per_atom": 3.9, "centre_eV": -2.73, "lower_mark_eV": -4.8, "upper_mark_eV": -0.6}, "Ni 3d": {"electrons_per_atom": 8.8, "centre_eV": -2.26, "lower_mark_eV": -4.2, "upper_mark_eV": -0.7}}, "states_at_the_fermi_level_per_eV_per_atom": 0.86, "mean_states_per_eV_per_atom_in_ranges_from_the_fermi_level": {"−1.5 to 0 eV": 1.69, "−0.3 to 0 eV": 0.91, "0 to 0.3 eV": 0.85, "0 to 1.5 eV": 0.86}, "shares_at_the_fermi_level_percent": {"Ni 3d": 88, "V 3d": 5, "Nb 4d": 2, "the rest": 5}, "states_at_the_fermi_level_per_eV_per_atom_of_its_element": {"Nb 4d": 0.26, "V 3d": 0.68, "Ni 3d": 0.86}}, "structure": {"cell": {"a": 5.014, "c": 7.008}, "sites": [["Nb", "1a", 0, 0, 0], ["V", "1c", 0.5, 0.5, 0], ["Ni", "1b", 0, 0, 0.5], ["Ni", "1d", 0.5, 0.5, 0.5], ["Ni", "2e", 0, 0.5, 0.5], ["Ni", "2f", 0, 0.5, 0], ["Ni", "8r", 0.2538, 0.2538, 0.2544]], "relaxed_in": "r²SCAN", "starting_structure": "a calculated one from the Alexandria database"}, "ground_state": {"method": "r²SCAN", "program": "our DFT code", "energy_above_hull_meV_per_atom": 34, "magnetic_order": "ferrimagnetic"}, "notes_on_the_results": {"notes": ["Within 1.5 eV of the Fermi level the density of states, per eV and atom and averaged over about 0.1 eV, is highest (2.54) at the lower end of that range. Within 1.5 eV of the Fermi level it is lowest (0.62) at +0.35 eV."]}, "run_times": {"this_property": ["Our DFT code, r²SCAN single point with density of states (16 atoms, 245 k-points, 1,690-point k-mesh for the density of states, spin-polarised): 12 min on 16 vCPUs (Intel Xeon)."]}}